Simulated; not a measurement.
{"formula": "Sc3Mg3Pt2", "space_group": "P-62m", "property": "Bader charges", "method": {"name": "r²SCAN, with Bader's analysis of the density", "program": "our DFT code", "known_error": "In our tests on over 100 crystals, our DFT code's and VASP's mean charges of an element differed by 0.01 e in the median, and by about 0.3 e at most, in perchlorates, where our DFT code's match a calculation with all the electrons."}, "notes": ["A Bader charge is not an oxidation state: in a salt it's usually smaller, and in an alloy it also counts how the atoms share the space.", "Our own script averages the atoms' charges, and gives any maximum of the density on a bond between two like atoms of a non-metal or metalloid to those atoms.", "Electrons between the atoms, as in an electride, count as an atom's unless the density has a maximum there.", "The values leave out spin–orbit coupling."], "structure": {"cell": {"a": 7.488, "c": 3.365}, "sites": [["Sc", "3f", 0.4287, 0, 0], ["Mg", "3g", 0.7675, 0, 0.5], ["Pt", "2d", "1/3", "2/3", 0.5]], "relaxed_in": "r²SCAN", "starting_structure": "a calculated one, made by putting other elements into a structure from the Materials Project or the Crystallography Open Database and relaxing it with the learned potential PET-OMat"}, "values": {"mean_charges_e": {"Sc": 1.46, "Mg": 0.7, "Pt": -3.24}, "mean_basin_volumes_Å3": {"Sc": 12.8, "Mg": 15.5, "Pt": 39.3}}, "ground_state": {"method": "r²SCAN", "program": "our DFT code", "energy_above_hull_meV_per_atom": 25, "magnetic_order": "none"}, "run_times": {"this_property": ["Our DFT code, r²SCAN single point with Bader charges (8 atoms, 735 k-points): 25 s on 4 vCPUs (AMD EPYC)."]}}